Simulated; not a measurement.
{"material": "GaS on Mo₀.₇₅W₀.₂₅S₂", "family": "stacked monolayers of unlike semiconductors", "design": {"first": "Mo0.75W0.25S2", "second": "GaS"}, "what": "The band offsets of one monolayer on another. The barrier for an electron is the second sheet's conduction edge less the first's, and for a hole the first's valence edge less the second's. Where a sheet's two faces are of different elements, the one named last faces the other sheet. A polar sheet's free structure may be given either way up. No sheet's stability was tested. Structures are Cartesian, in Å.", "method": "Each free sheet is relaxed in r²SCAN+rVV10 within its structure type, after a rough relaxation in PBEsol. Its band edges against the vacuum are HSE06's, with r²SCAN's shift by spin–orbit coupling. A slightly strained common cell, relaxed in r²SCAN+rVV10, adds the dipole that joining makes. It stands for a twisted or incommensurate stack, on which the spacing and binding depend. The sheets' mixing of states and screening of each other are left out, as are excitons, and an alloy is one ordered cell. All is in VASP, without spin polarisation.", "check_against_measurements": {"summary": "No barrier for electrons was scored against a measurement in this family. Five between dichalcogenides of Mo, W or Pt were missed by 0.07 eV on average (Baranowski 2017, Li 2021, Catanzaro 2023, Zhao 2024, Zhang 2025). The one that was found for another sheet, from MoS₂ into BN, is converted from two measurements for holes that disagree (Xing 2020, Huberich 2026), and the calculation is 1.3 eV under their mean. The barrier for holes failed its check, mostly through doubtful measurements that it missed by up to 2.8 eV, as from WSe₂ into SnS₂ (Zribi 2019). It was 0.4 to 0.5 eV too small into BN from three dichalcogenides (Ulstrup 2019, Sushko 2020, Magorrian 2022), and 0.4 too large from MoSe₂ into PbI₂ (Xiao 2020). From WS₂ into GaS it is 0.97 eV, against 0.58 for stoichiometric GaS and 0.92 for a sulphur-poor film (Lu 2021). The least change below is a guess from those misses. No binding energy was checked.", "properties": {"barrier for electrons": {"bar": "unchecked", "least_change_taken_as_resolved": "0.6 eV"}}, "failed": {"barrier for holes": "an error in a change of 1.12 eV, against a bar of 0.35 and 1.07 for predicting no change, mostly through three doubtful measurements among nine"}}, "caution": "Some of these results are doubtful; see the notes after them.", "first": {"name": "Mo0.75W0.25S2", "formula": "Mo3WS8", "structure_type": "trigonal prisms, with the metals ordered in a 2×2 cell", "edges_against_the_facing_vacuum_eV": {"r2SCAN": {"valence": -6.063, "conduction": -4.268}, "HSE06": {"valence": -6.303, "conduction": -4.122}, "HSE06_with_spin_orbit_shift": {"valence": -6.196, "conduction": -4.132}}, "edges_in_this_cell's_zone": ["K", "K"], "gap_eV": 2.064, "least_direct_gap_eV": 2.064, "vacuum_rise_from_far_to_facing_side_eV": 0.0, "before_relaxing": {"symbols": ["S", "Mo", "S", "S", "Mo", "S", "S", "Mo", "S", "S", "W", "S"], "cell": [[6.3142, 0.0, 0.0], [-3.1571, 5.468258, 0.0], [0.0, 0.0, 17.153204]], "positions": [[-0.0, 1.822753, 7.0], [0.0, 0.0, 8.576602], [-0.0, 1.822753, 10.153204], [-1.57855, 4.556881, 7.0], [-1.57855, 2.734129, 8.576602], [-1.57855, 4.556881, 10.153204], [3.1571, 1.822753, 7.0], [3.1571, 0.0, 8.576602], [3.1571, 1.822753, 10.153204], [1.57855, 4.556881, 7.0], [1.57855, 2.734129, 8.576602], [1.57855, 4.556881, 10.153204]]}, "relaxed": {"symbols": ["S", "Mo", "S", "S", "Mo", "S", "S", "Mo", "S", "S", "W", "S"], "cell": [[6.349669, 0.0, 0.0], [-3.174834, 5.498974, 0.0], [0.0, 0.0, 17.115936]], "positions": [[0.002438, 1.834399, 7.001207], [-3.170105, 5.496244, 8.557968], [0.002438, 1.834399, 10.114729], [-1.587417, 4.582479, 7.0], [-1.587417, 2.754948, 8.557968], [-1.587417, 4.582479, 10.115936], [3.172396, 1.834399, 7.001207], [-0.00473, 5.496244, 8.557968], [3.172396, 1.834399, 10.114729], [1.587417, 4.579663, 7.001207], [1.587417, 2.749487, 8.557968], [1.587417, 4.579663, 10.114729]]}}, "second": {"name": "GaS", "formula": "GaS", "structure_type": "like GaSe, with pairs of bonded cations", "edges_against_the_facing_vacuum_eV": {"r2SCAN": {"valence": -6.477, "conduction": -3.628}, "HSE06": {"valence": -6.811, "conduction": -3.51}, "HSE06_with_spin_orbit_shift": {"valence": -6.807, "conduction": -3.509}}, "edges_in_this_cell's_zone": ["0.34 Å⁻¹ from Γ", "M"], "gap_eV": 3.297, "least_direct_gap_eV": 3.82, "vacuum_rise_from_far_to_facing_side_eV": 0.0, "before_relaxing": {"symbols": ["S", "Ga", "Ga", "S"], "cell": [[3.4958, 0.0, 0.0], [-1.7479, 3.027452, 0.0], [0.0, 0.0, 18.517846]], "positions": [[0.0, 2.018301, 7.0], [0.0, 0.0, 8.038923], [0.0, 0.0, 10.478923], [0.0, 2.018301, 11.517846]]}, "relaxed": {"symbols": ["S", "Ga", "Ga", "S"], "cell": [[3.574396, 0.0, 0.0], [-1.787198, 3.095518, 0.0], [0.0, 0.0, 18.595889]], "positions": [[-0.0, 2.063679, 7.0], [-0.0, 0.0, 8.078039], [-0.0, 0.0, 10.51785], [-0.0, 2.063679, 11.595889]]}}, "alignment": "type I, with both carriers lowest in Mo₀.₇₅W₀.₂₅S₂", "barriers_from_first_into_second_eV": {"electron": 0.565, "hole": 0.668}, "stack": {"principal_strains": [[0.0074, 0.0074], [-0.0073, -0.0073]], "spacing_A": 3.451, "rigid_binding_meV_per_A2": 15.06, "rise_of_second_sheet_by_the_dipole_eV": -0.058, "before_relaxing": {"symbols": ["S", "Mo", "S", "S", "Mo", "S", "S", "Mo", "S", "S", "W", "S", "S", "Mo", "S", "S", "Mo", "S", "S", "Mo", "S", "S", "W", "S", "S", "Mo", "S", "S", "Mo", "S", "S", "Mo", "S", "S", "W", "S", "S", "Mo", "S", "S", "Mo", "S", "S", "Mo", "S", "S", "W", "S", "S", "Ga", "Ga", "S", "S", "Ga", "Ga", "S", "S", "Ga", "Ga", "S", "S", "Ga", "Ga", "S", "S", "Ga", "Ga", "S", "S", "Ga", "Ga", "S", "S", "Ga", "Ga", "S", "S", "Ga", "Ga", "S", "S", "Ga", "Ga", "S", "S", "Ga", "Ga", "S", "S", "Ga", "Ga", "S", "S", "Ga", "Ga", "S", "S", "Ga", "Ga", "S"], "cell": [[12.79385, 0.0, 0.0], [-6.396924, 11.079798, 0.0], [0.0, 0.0, 25.113825]], "positions": [[0.002456, 1.848051, 7.001207], [-3.193698, 5.537149, 8.557968], [0.002456, 1.848051, 10.114729], [-1.599231, 4.616583, 7.0], [-1.599231, 2.775451, 8.557968], [-1.599231, 4.616583, 10.115936], [3.196006, 1.848051, 7.001207], [-0.004765, 5.537149, 8.557968], [3.196006, 1.848051, 10.114729], [1.599231, 4.613746, 7.001207], [1.599231, 2.76995, 8.557968], [1.599231, 4.613746, 10.114729], [-3.196006, 7.38795, 7.001207], [-6.39216, 11.077048, 8.557968], [-3.196006, 7.38795, 10.114729], [-4.797693, 10.156482, 7.0], [-4.797693, 8.31535, 8.557968], [-4.797693, 10.156482, 10.115936], [-0.002456, 7.38795, 7.001207], [-3.203227, 11.077048, 8.557968], [-0.002456, 7.38795, 10.114729], [-1.599231, 10.153645, 7.001207], [-1.599231, 8.309849, 8.557968], [-1.599231, 10.153645, 10.114729], [6.399381, 1.848051, 7.001207], [3.203227, 5.537149, 8.557968], [6.399381, 1.848051, 10.114729], [4.797694, 4.616583, 7.0], [4.797694, 2.775451, 8.557968], [4.797694, 4.616583, 10.115936], [9.592931, 1.848051, 7.001207], [6.39216, 5.537149, 8.557968], [9.592931, 1.848051, 10.114729], [7.996156, 4.613746, 7.001207], [7.996156, 2.76995, 8.557968], [7.996156, 4.613746, 10.114729], [3.200919, 7.38795, 7.001207], [0.004765, 11.077048, 8.557968], [3.200919, 7.38795, 10.114729], [1.599232, 10.156482, 7.0], [1.599232, 8.31535, 8.557968], [1.599232, 10.156482, 10.115936], [6.394469, 7.38795, 7.001207], [3.193698, 11.077048, 8.557968], [6.394469, 7.38795, 10.114729], [4.797694, 10.153645, 7.001207], [4.797694, 8.309849, 8.557968], [4.797694, 10.153645, 10.114729], [9.167281, 1.306389, 18.113825], [10.643494, 2.726877, 17.035786], [10.643494, 2.726877, 14.595975], [9.167281, 1.306389, 13.517936], [6.706925, 3.863266, 18.113825], [8.183139, 5.283753, 17.035786], [8.183139, 5.283753, 14.595975], [6.706925, 3.863266, 13.517936], [5.722782, 0.454097, 18.113825], [7.198996, 1.874584, 17.035786], [7.198996, 1.874584, 14.595975], [5.722782, 0.454097, 13.517936], [4.246569, 6.420142, 18.113825], [5.722783, 7.84063, 17.035786], [5.722783, 7.84063, 14.595975], [4.246569, 6.420142, 13.517936], [3.262427, 3.010974, 18.113825], [4.738641, 4.431461, 17.035786], [4.738641, 4.431461, 14.595975], [3.262427, 3.010974, 13.517936], [-4.11864, 10.681603, 18.113825], [3.754498, 1.022292, 17.035786], [3.754498, 1.022292, 14.595975], [-4.11864, 10.681603, 13.517936], [1.786214, 8.977019, 18.113825], [3.262428, 10.397506, 17.035786], [3.262428, 10.397506, 14.595975], [1.786214, 8.977019, 13.517936], [0.802071, 5.56785, 18.113825], [2.278285, 6.988337, 17.035786], [2.278285, 6.988337, 14.595975], [0.802071, 5.56785, 13.517936], [-0.182071, 2.158682, 18.113825], [1.294143, 3.579169, 17.035786], [1.294143, 3.579169, 14.595975], [-0.182071, 2.158682, 13.517936], [5.230712, 9.829311, 18.113825], [0.31, 0.17, 17.035786], [0.31, 0.17, 14.595975], [5.230712, 9.829311, 13.517936], [-1.658284, 8.124727, 18.113825], [-0.18207, 9.545214, 17.035786], [-0.18207, 9.545214, 14.595975], [-1.658284, 8.124727, 13.517936], [10.151423, 4.715558, 18.113825], [-1.166213, 6.136045, 17.035786], [-1.166213, 6.136045, 14.595975], [10.151423, 4.715558, 13.517936], [7.691068, 7.272435, 18.113825], [-3.626568, 8.692922, 17.035786], [-3.626568, 8.692922, 14.595975], [7.691068, 7.272435, 13.517936]]}, "relaxed": {"symbols": ["S", "Mo", "S", "S", "Mo", "S", "S", "Mo", "S", "S", "W", "S", "S", "Mo", "S", "S", "Mo", "S", "S", "Mo", "S", "S", "W", "S", "S", "Mo", "S", "S", "Mo", "S", "S", "Mo", "S", "S", "W", "S", "S", "Mo", "S", "S", "Mo", "S", "S", "Mo", "S", "S", "W", "S", "S", "Ga", "Ga", "S", "S", "Ga", "Ga", "S", "S", "Ga", "Ga", "S", "S", "Ga", "Ga", "S", "S", "Ga", "Ga", "S", "S", "Ga", "Ga", "S", "S", "Ga", "Ga", "S", "S", "Ga", "Ga", "S", "S", "Ga", "Ga", "S", "S", "Ga", "Ga", "S", "S", "Ga", "Ga", "S", "S", "Ga", "Ga", "S", "S", "Ga", "Ga", "S"], "cell": [[12.79385, 0.0, 0.0], [-6.396924, 11.079798, 0.0], [0.0, 0.0, 25.160712]], "positions": [[0.00339, 1.847976, 7.000524], [-3.192353, 5.536873, 8.552527], [0.004396, 1.84592, 10.092462], [-1.598992, 4.617198, 7.000677], [-1.598155, 2.776486, 8.548644], [-1.594598, 4.616058, 10.100892], [3.196052, 1.848086, 7.002381], [-0.003673, 5.537099, 8.551961], [3.195277, 1.844143, 10.101639], [1.600078, 4.613602, 7.00269], [1.600965, 2.768851, 8.550006], [1.601138, 4.610596, 10.100889], [-3.195373, 7.387678, 7.003352], [-6.392126, 11.075918, 8.547966], [-3.19516, 7.387565, 10.10346], [-4.797692, 10.15597, 7.0], [-4.798493, 8.314573, 8.55165], [-4.801036, 10.153445, 10.098864], [-0.002778, 7.388434, 7.003425], [-3.204124, 11.075545, 8.551513], [-0.00193, 7.388551, 10.105239], [-1.598895, 10.153045, 7.003388], [-1.599022, 8.309409, 8.553426], [-1.600166, 10.151677, 10.103597], [6.399673, 1.848166, 7.003216], [3.204141, 5.53689, 8.553076], [6.40129, 1.849336, 10.102748], [4.797606, 4.616663, 7.002165], [4.797784, 2.775697, 8.553244], [4.797276, 4.615951, 10.105761], [9.592172, 1.848848, 7.001172], [6.391518, 5.536858, 8.553461], [9.595436, 1.851448, 10.096455], [7.996427, 4.613693, 7.003198], [7.996563, 2.771015, 8.551918], [7.998635, 4.614291, 10.102598], [3.201108, 7.387725, 7.003031], [0.004541, 11.077496, 8.55259], [3.199309, 7.390489, 10.102152], [1.598563, 10.156665, 7.00102], [1.598771, 8.316725, 8.552557], [1.598195, 10.160235, 10.102377], [6.393789, 7.387779, 7.002678], [3.192373, 11.078217, 8.549191], [6.390859, 7.38902, 10.102508], [4.797657, 10.153003, 7.000876], [4.7967, 8.309764, 8.551171], [4.794511, 10.155462, 10.093854], [9.166308, 1.306926, 18.159445], [10.642811, 2.726689, 17.070716], [10.642231, 2.727285, 14.641143], [9.16476, 1.304308, 13.555611], [6.706173, 3.863269, 18.159637], [8.184048, 5.282091, 17.071259], [8.183863, 5.281913, 14.64004], [6.705225, 3.863406, 13.549385], [5.721097, 0.453258, 18.160524], [7.19455, 1.873977, 17.071593], [7.193418, 1.873964, 14.639429], [5.72188, 0.453092, 13.548136], [4.245942, 6.420517, 18.158808], [5.723985, 7.841047, 17.071146], [5.724816, 7.83953, 14.640587], [4.247727, 6.418454, 13.549723], [3.261695, 3.010546, 18.158613], [4.736228, 4.430624, 17.070955], [4.73641, 4.430916, 14.640307], [3.262818, 3.013067, 13.551046], [-4.118322, 10.679894, 18.158831], [3.752867, 1.01937, 17.071236], [3.753342, 1.019985, 14.639677], [-4.115447, 10.684204, 13.553333], [1.786119, 8.978595, 18.159761], [3.261251, 10.400529, 17.071245], [3.260302, 10.399618, 14.640527], [1.787892, 8.973563, 13.549792], [0.802803, 5.568494, 18.16009], [2.279063, 6.992659, 17.071312], [2.27921, 6.992333, 14.639305], [0.800301, 5.569808, 13.549493], [-0.182074, 2.157734, 18.158321], [1.293278, 3.579949, 17.070776], [1.293981, 3.581449, 14.64061], [-0.18369, 2.160287, 13.559055], [5.231086, 9.83029, 18.158789], [0.311522, 0.169093, 17.070693], [0.312044, 0.168873, 14.641352], [5.232343, 9.827304, 13.557816], [-1.657837, 8.124488, 18.160712], [-0.182223, 9.546303, 17.071611], [-0.182381, 9.545964, 14.637486], [-1.65685, 8.125483, 13.546171], [-2.641652, 4.716106, 18.159639], [-1.163225, 6.136959, 17.07118], [-1.163482, 6.137797, 14.638799], [-2.646099, 4.716409, 13.552334], [7.690281, 7.272867, 18.15961], [-3.623343, 8.689924, 17.071443], [-3.622426, 8.68962, 14.638483], [7.693077, 7.27254, 13.54937]]}}, "notes_on_the_results": {"warnings": ["One barrier is too near zero for this method to settle the type of alignment."]}, "run_times": ["r²SCAN+rVV10 relaxation of a free sheet in VASP, on 5×5 k-points (12 atoms): 1,232 s on 16 vCPUs (AMD EPYC).", "r²SCAN and HSE06 bands of a free sheet in VASP, on 6×6 k-points (12 atoms): 206 s on 60 vCPUs (Intel Xeon).", "r²SCAN bands of a free sheet with spin–orbit coupling in VASP, on 6×6 k-points (12 atoms): 203 s on 60 vCPUs (Intel Xeon).", "r²SCAN+rVV10 relaxation of a free sheet in VASP, on 9×9 k-points (4 atoms): 364 s on 16 vCPUs (AMD EPYC).", "r²SCAN and HSE06 bands of a free sheet in VASP, on 18×18 k-points (4 atoms): 616 s on 16 vCPUs (AMD EPYC).", "r²SCAN bands of a free sheet with spin–orbit coupling in VASP, on 36×36 k-points (4 atoms): 1,015 s on 16 vCPUs (AMD EPYC).", "r²SCAN+rVV10 search for the stack's spacing in VASP, on 2×2 k-points (100 atoms): 3,513 s on 60 vCPUs (AMD EPYC).", "r²SCAN+rVV10 relaxation of the stack in VASP, on 2×2 k-points (100 atoms): 2,601 s on 60 vCPUs (AMD EPYC).", "r²SCAN+rVV10 energy and dipole of the stack in VASP, on 2×2 k-points (100 atoms): 1,008 s on 60 vCPUs (Intel Xeon).", "r²SCAN+rVV10 energy and dipole of the stack's lower sheet in VASP, on 2×2 k-points (48 atoms): 643 s on 60 vCPUs (AMD EPYC).", "r²SCAN+rVV10 energy and dipole of the stack's upper sheet in VASP, on 2×2 k-points (52 atoms): 862 s on 60 vCPUs (AMD EPYC)."]}